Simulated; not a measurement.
{"formula": "BaSiTe3", "space_group": "P-1", "property": "infrared spectrum", "method": {"name": "r²SCAN+rVV10, from the harmonic vibrations at Γ and the Born charges, with the response to a field in r²SCAN", "program": "dft", "known_error": "In our tests of r²SCAN on 200 measured infrared and Raman lines of 41 crystals, half of the frequencies were within 1.6% and nine in ten within 7%, soft ones worst, but no intensity was compared with a measurement."}, "notes": ["By symmetry, the optical modes are 15Ag, seen in Raman spectra alone; and 12Au, seen in infrared spectra alone.", "Only a few kinds of bond are examined in naming a mode's motion, so it may also stretch others.", "The lines are at their harmonic, transverse frequencies. Stability away from Γ wasn't calculated. Intensities are areas, averaged over directions and for a mole of the formula as it's written. A relative one has the largest as 100, and is null where symmetry forbids the line. Only the main shares of the kinetic energy are given.", "The values leave out spin–orbit coupling.", "The remaining notes are on the crystal's structure and ground state.", "Without spin–orbit coupling, a narrow gap in r²SCAN+rVV10 of a compound of Sb, Te, Hg or Tl can be too wide as well as too narrow.", "With spin–orbit coupling a gap in r²SCAN+rVV10 is usually too narrow, so it needn't be nearer the real one than the gap without."], "caution": "Some of these results are doubtful; see the notes after them.", "structure": {"cell": {"a": 5.687, "b": 7.865, "c": 8.111, "alpha": 79.79, "beta": 86.97, "gamma": 88.45}, "sites": [["Ba", "2i", 0.2344, 0.1646, 0.182], ["Si", "2i", 0.0003, 0.3271, 0.6556], ["Te", "2i", 0.2243, 0.608, 0.615], ["Te", "2i", 0.2399, 0.7026, 0.0779], ["Te", "2i", 0.2644, 0.0784, 0.6337]], "relaxed_in": "r²SCAN+rVV10", "starting_structure": "a calculated one from the Alexandria database"}, "values": {"infrared_active_lines": 12, "strongest_line_cm-1": 336, "its_intensity_km_per_mol": 435, "total_intensity_km_per_mol": 1110, "highest_polar_longitudinal_frequency_cm-1": 400, "lines": [{"frequency_cm-1": 18, "symmetry": "Au", "relative_intensity": 10, "raman_active": false, "kinetic_energy": "Te 72%, Ba 28%", "motion": "bends Si₂Te₆ groups"}, {"frequency_cm-1": 27, "symmetry": "Ag", "relative_intensity": null, "raman_active": true, "kinetic_energy": "Te 83%, Ba 17%", "motion": "turns Si₂Te₆ groups"}, {"frequency_cm-1": 40, "symmetry": "Ag", "relative_intensity": null, "raman_active": true, "kinetic_energy": "Ba 64%, Te 34%"}, {"frequency_cm-1": 49, "symmetry": "Ag", "relative_intensity": null, "raman_active": true, "kinetic_energy": "Te 57%, Ba 41%"}, {"frequency_cm-1": 57, "symmetry": "Au", "relative_intensity": 8, "raman_active": false, "kinetic_energy": "Te 53%, Ba 43%"}, {"frequency_cm-1": 57, "symmetry": "Ag", "relative_intensity": null, "raman_active": true, "kinetic_energy": "Ba 60%, Te 39%"}, {"frequency_cm-1": 63, "symmetry": "Au", "relative_intensity": 4, "raman_active": false, "kinetic_energy": "Te 68%, Ba 28%", "motion": "bends Si₂Te₆ groups"}, {"frequency_cm-1": 68, "symmetry": "Au", "relative_intensity": 0, "raman_active": false, "kinetic_energy": "Te 94%", "motion": "bends Si₂Te₆ groups"}, {"frequency_cm-1": 70, "symmetry": "Ag", "relative_intensity": null, "raman_active": true, "kinetic_energy": "Te 73%, Ba 24%", "motion": "turns Si₂Te₆ groups"}, {"frequency_cm-1": 72, "symmetry": "Ag", "relative_intensity": null, "raman_active": true, "kinetic_energy": "Te 88%", "motion": "turns Si₂Te₆ groups"}, {"frequency_cm-1": 74, "symmetry": "Au", "relative_intensity": 9, "raman_active": false, "kinetic_energy": "Te 59%, Ba 38%"}, {"frequency_cm-1": 78, "symmetry": "Ag", "relative_intensity": null, "raman_active": true, "kinetic_energy": "Te 77%, Ba 20%", "motion": "bends Si₂Te₆ groups"}, {"frequency_cm-1": 80, "symmetry": "Au", "relative_intensity": 13, "raman_active": false, "kinetic_energy": "Te 69%, Ba 30%", "motion": "bends Si₂Te₆ groups"}, {"frequency_cm-1": 90, "symmetry": "Ag", "relative_intensity": null, "raman_active": true, "kinetic_energy": "Te 72%, Ba 21%", "motion": "bends Si₂Te₆ groups"}, {"frequency_cm-1": 96, "symmetry": "Au", "relative_intensity": 12, "raman_active": false, "kinetic_energy": "Te 67%, Ba 30%", "motion": "bends Si₂Te₆ groups"}, {"frequency_cm-1": 97, "symmetry": "Ag", "relative_intensity": null, "raman_active": true, "kinetic_energy": "Te 82%", "motion": "bends Si₂Te₆ groups"}, {"frequency_cm-1": 102, "symmetry": "Au", "relative_intensity": 6, "raman_active": false, "kinetic_energy": "Te 74%, Ba 25%", "motion": "bends Si₂Te₆ groups"}, {"frequency_cm-1": 102, "symmetry": "Ag", "relative_intensity": null, "raman_active": true, "kinetic_energy": "Te 79%, Ba 18%", "motion": "bends Si₂Te₆ groups"}, {"frequency_cm-1": 116, "symmetry": "Ag", "relative_intensity": null, "raman_active": true, "kinetic_energy": "Te 85%", "motion": "bends Si₂Te₆ groups"}, {"frequency_cm-1": 155, "symmetry": "Au", "relative_intensity": 1, "raman_active": false, "kinetic_energy": "Te 99%", "motion": "stretches Si–Te"}, {"frequency_cm-1": 162, "symmetry": "Ag", "relative_intensity": null, "raman_active": true, "kinetic_energy": "Te 99%", "motion": "stretches Si–Te symmetrically"}, {"frequency_cm-1": 290, "symmetry": "Ag", "relative_intensity": null, "raman_active": true, "kinetic_energy": "Si 88%", "motion": "stretches Si–Te antisymmetrically"}, {"frequency_cm-1": 336, "symmetry": "Au", "relative_intensity": 100, "raman_active": false, "kinetic_energy": "Si 89%", "motion": "stretches Si–Te"}, {"frequency_cm-1": 355, "symmetry": "Au", "relative_intensity": 15, "raman_active": false, "kinetic_energy": "Si 86%", "motion": "stretches Si–Te"}, {"frequency_cm-1": 376, "symmetry": "Ag", "relative_intensity": null, "raman_active": true, "kinetic_energy": "Si 88%", "motion": "stretches Si–Te antisymmetrically"}, {"frequency_cm-1": 385, "symmetry": "Au", "relative_intensity": 76, "raman_active": false, "kinetic_energy": "Si 89%", "motion": "stretches Si–Te antisymmetrically"}, {"frequency_cm-1": 385, "symmetry": "Ag", "relative_intensity": null, "raman_active": true, "kinetic_energy": "Si 92%", "motion": "stretches Si–Te symmetrically"}]}, "ground_state": {"method": "r²SCAN+rVV10", "program": "dft", "energy_above_hull_meV_per_atom": 65, "magnetic_order": "none"}, "notes_on_the_results": {"notes": ["The Born charges, as means over directions and each element's atoms, are 2.92 for Ba, 2.27 for Si and −1.73 for Te. A line's dipole needn't follow from the mean Born charges, since their principal values run from 0.73 to 3.39 for Si and from −3.26 to −0.32 for Te.", "The lowest vibration at Γ, at 18 cm⁻¹, is too near zero to tell whether the crystal would distort."]}, "run_times": {"this_property": ["r²SCAN+rVV10 finite-difference Γ-point phonons with their ground state, 2 runs (10 atoms): 2.4 min (64 k-points) and 9.0 min (270 k-points) on 16 vCPUs (AMD EPYC).", "r²SCAN DFPT permittivity and Born charges with their ground state (10 atoms, 64 k-points, further k-points of its own for the field's response): 1.9 min on 16 vCPUs (AMD EPYC).", "Together these used 3.5 vCPU-hours."]}}